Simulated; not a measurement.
{"formula": "Ce2O2Te", "space_group": "I4/mmm", "property": "a calculation that gave no result", "of": {"calculation": "the electrons' response", "settings": {"functional": "hse06"}}, "method": {"name": "the electrons' response in HSE06, for the crystal as relaxed in r²SCAN", "program": "dft"}, "notes": ["The remaining notes are on the crystal's structure and ground state.", "r²SCAN leaves the 4f electron of trivalent Ce at the Fermi level, which can make an insulator a metal. A partly filled 4f shell has several states in r²SCAN, and a calculation can end in one that is up to 0.1 eV per atom above the lowest.", "Beside the open 4f shell of trivalent Ce, Eu or Yb, the gap in r²SCAN usually opens at the 4f levels, and was 4 to 8 times too narrow in our tests on five oxides.", "r²SCAN can choose the wrong magnetic order, or give one to a crystal that really has none."], "caution": "The crystal's structure or ground state is in some doubt; see the notes after the results.", "structure": {"cell": {"a": 4.079, "c": 12.968}, "sites": [["Ce", "4e", 0, 0, 0.3414], ["O", "4d", 0, 0.5, 0.25], ["Te", "2a", 0, 0, 0]], "relaxed_in": "r²SCAN", "starting_structure": "a measured one from the Crystallography Open Database"}, "ground_state": {"method": "r²SCAN", "program": "dft", "energy_above_hull_meV_per_atom": 0, "magnetic_order": "ferromagnetic", "kind_of_order_is_decided_in_this_method": false}, "notes_on_the_results": {"notes": ["The electrons did not reach self-consistency.", "The remaining notes are on the crystal's structure and ground state.", "A distortion to a lower symmetry strains the crystal by up to 0.6% and shifts atoms by up to 0.03 Å, which is averaged out in the structure that is given."]}, "run_times": {"this_calculation": ["HSE06 single point, with its SCF unconverged, 2 runs (5 atoms, 72 k-points, spin-polarised): 30 s each on 16 vCPUs (Intel Xeon)."]}}